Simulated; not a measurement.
{"formula": "Ba3InN", "space_group": "C2/m", "property": "Bader charges", "method": {"name": "r²SCAN+rVV10, with Bader's analysis of the density", "program": "our DFT code", "known_error": "In our tests on over 100 crystals, our DFT code's and VASP's mean charges of an element differed by 0.01 e in the median, and by about 0.3 e at most, in perchlorates, where our DFT code's match a calculation with all the electrons."}, "notes": ["A Bader charge is not an oxidation state: in a salt it's usually smaller, and in an alloy it also counts how the atoms share the space.", "Our own script averages the atoms' charges, and gives any maximum of the density on a bond between two like atoms of a non-metal or metalloid to those atoms.", "Electrons between the atoms, as in an electride, count as an atom's unless the density has a maximum there.", "The remaining notes are on the crystal's structure and ground state.", "r²SCAN+rVV10 can give a metal moments that are too large, or that the real one lacks, and can choose the wrong order."], "values": {"mean_charges_e": {"Ba": 1.15, "In": -1.66, "N": -1.78}, "mean_basin_volumes_Å3": {"Ba": 31.8, "In": 62.7, "N": 18.0}}, "structure": {"cell": {"a": 13.318, "b": 7.867, "c": 6.749, "beta": 95.15}, "sites": [["Ba", "4i", 0.1553, 0, 0.2802], ["Ba", "8j", 0.0797, 0.2311, 0.765], ["In", "4i", 0.339, 0, 0.7483], ["N", "2a", 0, 0, 0], ["N", "2c", 0, 0, 0.5]], "relaxed_in": "r²SCAN+rVV10", "starting_structure": "a calculated one from the Alexandria database"}, "ground_state": {"method": "r²SCAN+rVV10", "program": "our DFT code", "energy_above_hull_meV_per_atom": 0, "magnetic_order": "antiferromagnetic"}, "run_times": {"this_property": ["Our DFT code, r²SCAN+rVV10 single point with Bader charges (20 atoms, 160 k-points, spin-polarised): 3.8 min on 16 vCPUs (AMD EPYC)."]}}